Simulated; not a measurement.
{"property": "adsorption energy", "adsorbate": "EtSH", "adsorbate_name": "ethanethiol", "adsorbate_formula": "C2H6S", "surface": "bare cubic TaN(100), distorted", "series": ["Adsorption of H2S and the thiols, RSH, on bare cubic TaN(100), distorted, changing the group R", "Adsorption of ethyl compounds, EtX, on bare cubic TaN(100), distorted, changing the head group X", "Adsorption of EtSH on the bare (100) faces of cubic nitrides and carbides, changing the compound"], "definition": "The energy of the slab with one adsorbate, less those of the relaxed clean slab and the free adsorbate, so that a negative one means binding. It has no zero-point, thermal or spin–orbit term.", "method": "Plane-wave PAW DFT, with a dipole correction and Gaussian smearing of 0.2 eV, extrapolated to none. r²SCAN+rVV10 relaxed the slabs at a cutoff of 570 eV with a Γ-centred 3×3 mesh. rev-vdW-DF2 and vdW-DF2 each relaxed the lowest structure and its references again, with no search of its own (so a looser form may be lower in it) and with the slab scaled to its own lattice, at 510 eV (570 for vdW-DF2). The free adsorbate is in a box, at Γ with 0.01 eV of smearing, relaxed from a conformer that the learned potential OrbMol chose. The DFT code's cutoffs are the middle of a smooth edge, and its single points have its search for lower electronic states. The slab's runs have no spin.", "slab": "The slab was cut from the bulk crystal, with 3 atomic layers. The lowest is held at the bulk's places. The best arrangements from annealing with the learned potential PET-MAD-S were at most 0.01 eV lower in DFT. Its cell has 48 Ta and 48 N, and one adsorbate on one side, which is 0.65 per nm².", "search": "The learned potential PET-MAD with D3 and another learned potential proposed poses from 240 starts and 48 further moves. DFT took a few steps in 10 trials, and went on to relax 4. The search was for the whole molecule, and didn't look for its reactions, whose products may lie much lower. Starts were put in contact, so a barrier may lie between the gas and a structure here.", "known_errors": "Against 5 measured energies of small molecules on RuO₂, IrO₂ and TiN, r²SCAN+rVV10 failed our check. It missed them by 0.47 eV on average (41% of their mean), mostly binding too strongly. The other methods' errors in the energies were 31% in rev-vdW-DF2, 17% in vdW-DF2 and 36% in RPBE. None of those adsorbates had S. Against the RPA on its own structures, on Cu, Ru, Mo and TiN, r²SCAN+rVV10 bound molecules more strongly by 0.42 eV on average (44%, in 38 cases), and atoms and radicals by 0.45 eV (12%, in 17). rev-vdW-DF2 did so by 21% and 13%. In 70 random cases, two searches that were at least as thorough as this one differed by over 0.05 eV in five (by up to 1.2 eV, or about 50%), and in a sixth only one of them found a minimum with the molecule whole. So a lower structure is missed in a few per cent or more. In 25 cases, 1.3 to 2 times the area moved the energy by 0.02 eV on average (1%), and 0.19 at most. On ten metallic faces two more held layers moved CO's and O's energies by 0.06 eV on average (2%), and by 0.13 at most. ", "notes": ["Real cubic TaN has vacancies. This perfect, thin slab distorts, which lifts one top N in four and lowers the energy by about 0.17 eV for each top Ta. That pattern is this cell's, not a measured one, and an adsorbate can change it.", "The energies here count from a higher, metastable form."], "adsorption_energy_eV": {"r²SCAN+rVV10": -1.16, "rev-vdW-DF2": -1.09, "vdW-DF2": -0.87}, "agreement": "The 3 functionals agree on the sign. They span 0.29 eV, or 25% of r²SCAN+rVV10's value.", "log10_of_the_desorption_rate_per_s": {"about": "Only an estimate, which takes the binding energy for the barrier. Its prefactor of 1e16 per second is assumed, and could be off by two or three powers of ten. Each 0.1 eV of error in the energy is about another, and r²SCAN+rVV10 mostly binds too strongly, so the true rate is probably higher, and may lie outside the range. A reaction may come first.", "150 °C": {"r²SCAN+rVV10": 2, "range_over_the_functionals": [2, 6]}, "300 °C": {"r²SCAN+rVV10": 6, "range_over_the_functionals": [6, 8]}}, "in_r²SCAN+rVV10": {"geometry": {"about": "A bond here is a distance within 0.4 Å of the sum of two covalent radii, or 0.3 Å with H.", "binding": "Its S is bonded to 1 Ta of the surface.", "bonds_to_the_surface": {"adsorbate S (which had bonds to 1 C and 1 H) to surface Ta (which had 5 N among its neighbours)": {"ang": [2.62], "bond_index_ICOBI": [0.45]}}, "height_of_its_lowest_S_over_the_outermost_N_ang": 1.98, "its_most_changed_bonds_free_and_adsorbed_ang": {"S–H": [[1.343, 1.357]]}, "angles_free_and_adsorbed_deg": {"at its bonded S": [[96.6], [96.5]]}, "largest_move_in_the_slab_but_for_H_ang": {"N": 0.17}, "shortest_distance_to_its_periodic_images_ang": 9.83}, "parts_of_the_energy_eV": {"straining_the_slab": 0.12, "straining_the_adsorbate": 0.01, "joining_the_two_in_those_shapes": -1.29}, "rVV10's_term_within_the_whole_eV": -0.35, "bader_charges_e": {"net_on_the_adsorbate's_atoms": 0.01, "at_its_closest_bonds_before_and_after": {"adsorbate S (which had bonds to 1 C and 1 H)": [0.0, -0.07], "surface Ta (which had 5 N among its neighbours)": [1.81, 1.89]}}, "dipole_of_the_free_adsorbate_debye": 1.72, "work_function_clean_and_covered_eV": [3.35, 2.9], "d_band_centre_of_the_clean_site_from_the_fermi_level_eV": {"Ta": 0.54}, "other_relaxed_structures": [{"binding": "Its S is bonded to 1 Ta of the surface.", "closest_bonds": ["adsorbate S (which had bonds to 1 C and 1 H) to surface Ta (which had 5 N among its neighbours), 2.61 Å"], "energy_from_the_same_zero_eV": -1.11}], "structure": {"about": "In Å, from the slab's nearest atom, with z along the outward normal.", "cell_ang": [[12.409, 0.0, 0.0], [0.0, 12.409, 0.0], [0.0, 0.0, 26.0]], "adsorbate": ["C 0.85 -1.46 4.73", "C 0.32 -1.45 3.31", "S 0.26 0.23 2.60", "H 0.84 -2.48 5.12", "H 1.87 -1.09 4.77", "H 0.23 -0.84 5.38", "H 0.94 -2.06 2.64", "H -0.70 -1.81 3.24", "H 1.60 0.46 2.62"], "nearest_atoms_of_the_slab": ["Ta 0.00 0.00 0.00", "N 1.66 -1.56 0.08", "N 1.61 1.59 0.09", "N -1.45 -1.57 0.48", "Ta -0.04 -3.09 -0.06", "Ta 3.31 0.07 -0.05", "N -1.54 1.58 0.26", "N 1.58 -4.66 0.11", "Ta 3.29 -3.18 -0.04", "N 4.70 1.55 0.64"]}}, "as_the_other_functionals_relaxed_it": {"rev-vdW-DF2": {"lattice_longer_by_percent": 0.4, "bond_from_its_S_to_Ta_ang": 2.61}, "vdW-DF2": {"lattice_longer_by_percent": 2.9, "bond_from_its_S_to_Ta_ang": 2.73, "note": "Relaxed again without the adsorbate, its slab ended 0.05 eV below its first form in this functional, and its energies count from that lower one."}}, "orbital_levels_from_the_vacuum_eV": {"about": "An empty level within 1.2 eV of the vacuum is left out.", "r²SCAN+rVV10": {"free_adsorbate": {"highest_filled": -5.78}}}, "runs_below": "They are those on the slab with its adsorbate, and any that ran out of memory. The references' had like inputs, and are left out with their warnings. The first steps were stopped after six on purpose, which the DFT code can call a failure.", "run_times": ["run in the DFT code that needed more memory, 15 runs: 126 to 342 s each on 8 vCPUs (AMD EPYC).", "relaxations with a learned potential, and not DFT (105 atoms): 42 s on one shared H100.", "search for poses with the learned potential PET-MAD-S 1.6.0 and D3 (105 atoms): 1,569 s on 16 vCPUs (AMD EPYC).", "r²SCAN+rVV10 first steps from several poses in the DFT code, 3 runs (105 atoms): 1,388 to 2,040 s each on 16 vCPUs (AMD EPYC).", "r²SCAN+rVV10 relaxation, 4 runs (105 atoms): 995 to 2,939 s each on 16 vCPUs (AMD EPYC).", "r²SCAN+rVV10 single point, 4 runs (105 atoms): 514 to 788 s each on 16 vCPUs (AMD EPYC).", "rev-vdW-DF2 relaxation (105 atoms): 1,108 s on 16 vCPUs (AMD EPYC).", "rev-vdW-DF2 single point (105 atoms): 177 s on 16 vCPUs (AMD EPYC).", "vdW-DF2 relaxation (105 atoms): 1,100 s on 16 vCPUs (AMD EPYC).", "vdW-DF2 single point (105 atoms): 194 s on 16 vCPUs (AMD EPYC)."]}